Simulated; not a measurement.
{"formula": "LaMnAsO", "space_group": "P4/nmm", "property": "refractive index and optical absorption", "method": {"name": "r²SCAN by independent particles, moved to HSE06's gap, without excitons, local fields, phonons or spin–orbit coupling", "program": "dft", "known_error": "We have no test on magnets, and in our tests on 54 other crystals with direct gaps over 1.2 eV, it missed the refractive index measured below the gap by 3% on average."}, "notes": ["In a magnet one shift for all transitions is crude, and those within an ion's own shell, which colour many such crystals, are missing. r²SCAN misplaces the f levels of La, so the transitions from or to them are unreliable.", "The onsets share the error of HSE06's gap. In our tests on 44 magnetic insulators of 3d metals, HSE06 missed the measured gap, mostly an edge of absorption, by 0.7 eV on average, and was usually too wide.", "Coordinates of k are in the reciprocal axes of the conventional cell.", "The remaining notes are on the crystal's structure and ground state.", "r²SCAN can choose the wrong magnetic order, or give one to a crystal that really has none."], "caution": "Some of these results are doubtful; see the notes after them.", "values": {"refractive_index_at_long_wavelengths": 2.89, "electronic_permittivity": 8.38, "refractive_index_at_589_nm": 3.27, "refractive_index_at_589_nm_by_polarisation": {"across c": 3.37, "along c": 3.09}, "birefringence_at_long_wavelengths": 0.277, "birefringence_at_589_nm": 0.275, "abbe_number": null, "onset_of_direct_absorption_at_1_per_μm_eV": 1.77, "onset_above_band_gap_eV": 0.03, "onset_of_direct_absorption_at_10_per_μm_eV": 2.53, "direct_absorption_at_589_nm_per_μm": 6.1, "efficiency_of_an_ideal_solar_cell_0.5_μm_thick_by_direct_absorption_percent": 27.1}, "measured": ["Measured: electronic permittivity 8 (tetragonal, ceramic, 294 K, spectroscopic ellipsometry)."], "structure": {"origin_choice": 2, "cell": {"a": 4.118, "c": 9.074}, "sites": [["La", "2c", 0.25, 0.25, 0.3675], ["Mn", "2a", 0.75, 0.25, 0], ["As", "2c", 0.25, 0.25, 0.835], ["O", "2b", 0.75, 0.25, 0.5]], "relaxed_in": "r²SCAN", "starting_structure": "a calculated one from the Open Quantum Materials Database"}, "ground_state": {"method": "r²SCAN", "program": "dft", "energy_above_hull_meV_per_atom": 0, "magnetic_order": "antiferromagnetic"}, "notes_on_the_results": {"notes": ["Every transition is moved up by 0.52 eV, which makes the least direct gap 1.77 eV, as in HSE06. The band gap in HSE06 is 1.74 eV, and without phonons nothing is absorbed between the two.", "The transition across r²SCAN's least direct gap, at a point near k = (0, 0, 0.3), is allowed: its Kane energy 2|p|²/m is 2.2 eV, as a mean over polarisations (3.3 across c and 0.00 along c). That is summed over the 2 transitions within about 0.03 eV of the lowest.", "Some polarisation reaches 1 per μm at 1.77 eV, and at 2.04 eV all of them do, a spread of 0.27 eV. By axis, it is first reached at 1.77 eV across c and 2.04 eV along c.", "Up to 9 eV, the mean ε₂, smoothed, has peaks of 8.4 at 2.9 eV, 10 at 3.9 eV, 7.4 at 5.6 eV and 7.9 at 6.7 eV.", "Light of 589 nm lies above the direct gap, so the index there is the real part of a complex one, which we haven't tested and which can change fast with the wavelength. The mean index rises by 0.5280 from 656 to 486 nm, for an Abbe number of 4.3, which doesn't count, since the crystal absorbs at or near those wavelengths.", "Sunlight (AM1.5G) offers 21.4 mA/cm² above the band gap of 1.74 eV, of which a film 500 nm thick on a mirror, with no reflection at its front, absorbs 20.4. With only the radiative loss of a perfect absorber with that gap, a film's efficiency would be 27.1%.", "The remaining notes are on the crystal's structure and ground state.", "Without a U, the gap in r²SCAN of a compound with moments on an open d shell can be several times too narrow."]}, "run_times": {"this_property": ["HSE06 single point with band energies (8 atoms, 75 k-points, bands at 4 k-points, spin-polarised): 75 s on 16 vCPUs (AMD EPYC).", "r²SCAN single point with independent-particle optics, 2 runs (8 atoms, 256 k-points, spin-polarised): 37 s (1 k-point for the optics, 46 empty bands) and 4.6 min (65 empty bands) on 4 vCPUs (AMD EPYC).", "Together these used 41 vCPU-minutes."]}}